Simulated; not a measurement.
{"title": "The resistivity that dilute Ar adds to MoSi2", "method": "Plane-wave PAW DFT in our DFT code, at 570 eV with a Fermi–Dirac smearing of 0.1 eV. In a small cell of 81 sites, r²SCAN relaxed each defect from one or more shaken starts with no symmetry, and the lowest end was searched for lower electronic and magnetic states in each functional but LAK, which is run without spin, and only where r²SCAN finds no moment. A moment that gains under 0.01 eV is dropped. That form, and up to two within 0.2 eV of it, were then relaxed with their symmetry held in a large cell of 225 sites at the crystal's own lattice, which chose between them. The resistivity is that of a lone defect in the infinite metal, to all orders in the large cell's self-consistent potential (on 3×3×3 k-points), and is averaged over its equivalent sites and orientations. One at.% is one defect for each 100 of the crystal's atoms. PBEsol, RPBE and LAK take the same structure, scaled to their own volume of the crystal. It's the cold, dilute limit, with no phonons, clusters or Kondo effect, and with no spin–orbit coupling unless that is named.", "our tests": "In our r²SCAN tests on about ten symmetric defects in six good metals, a denser mesh or a smearing of 0.04 eV changed the resistivity by at most 2%, and a cell of half the size by at most 4% (or 5% for one very weak scatterer). On 28 impurities' places, about twice as many fresh starts of the same kinds found nothing lower by more than about 0.01 eV, but other kinds of start often did. The functionals' spread is no bound on the error. Where H, B, C, N, O, F, P, S, Cl or Ar stands for a host atom, it was also searched from farther off that site. That found a lower form or pair at about one site in five, as their records say. Other guests had that search only in a few roomy hosts. About 600 of the searched sites also had a wider search in VASP, which led to a still lower form or pair at about 4% of them, so some of the rest probably have one too.", "lab check": "This method passed its lab check on elemental metals. The main method differed from the measured residual resistivities of 67 solutes and vacancies, in 12 elemental metals, by 30% on average, where our limit for passing is 35%. The 6 vacancies were off by a factor of 1.6 on average (5 too high), and the 12 solutes in cobalt by a factor of 1.6 on average (11 too low). The worst was a magnetic solute, too low by a factor of 4.9 in r²SCAN, but within a quarter in three other functionals. The main method differed from 6 less certain values, among them Ru's only two, by a factor of 2.3 on average. We found no measurement for Rh, Ir or a compound.", "host": {"formula": "MoSi2", "structure": "C11b", "space group": "I4/mmm (139)", "a, b and c in r²SCAN, Å": [3.202, 3.202, 7.819]}, "defects": [{"defect": "Ar bound to a vacancy on the Mo site", "the added resistivity in the dilute limit, in µΩ·cm per at.%, as a mean over directions": {"r²SCAN": 178.0, "PBEsol": 163.0, "RPBE": 169.0, "LAK": 193.0}, "the methods' range, as % of their mean": 17, "that resistivity along each axis, in r²SCAN": {"a": 248.0, "c": 38.1}, "that resistivity from the small cell, in r²SCAN": {"relaxed": 186.0, "with the host's atoms left on their sites": 61.4}, "the relaxed defect, in r²SCAN": {"nearest atoms' distances from it, Å (and those of their sites in the perfect crystal)": ["1 Si at 2.26 (1.81)", "4 Si at 2.58 (2.31)"], "largest move of a host atom, Å": 0.45, "distance from the site's middle, Å": 0.81, "swelling of the crystal at a fixed number of sites, Å³, from the stress": 14.2, "Bader charge, e": -0.31, "host atoms' median Bader charges, e": {"Mo": 0.15, "Si": -0.08}}, "search": {"starts": 2, "of which ended in this form": 2}, "doubts": ["Some of these results are doubtful; see the notes after them."], "notes_on_the_results": {"doubts": ["Defects add very much in this crystal, as they do in semimetals. The value is only the slope at vanishing concentration, with the pure, cold crystal's Fermi level. A whole at.% would shift and blur the bands, and may add far less, as it may at room temperature.", "Its r²SCAN energy of formation is about 0.3 eV lower than in the small cell, and so may not have converged.", "In r²SCAN, PBEsol, RPBE and LAK the program warns that the defect's disturbance fills the supercell."]}}, {"defect": "Ar on the Si site", "the added resistivity in the dilute limit, in µΩ·cm per at.%, as a mean over directions": {"r²SCAN": 219.0, "PBEsol": 181.0, "RPBE": 189.0, "LAK": 272.0}, "the methods' range, as % of their mean": 42, "that resistivity along each axis, in r²SCAN": {"a": 135.0, "c": 386.0}, "that resistivity from the small cell, in r²SCAN": {"relaxed": 254.0, "with the host's atoms left on their sites": 313.0}, "the relaxed defect, in r²SCAN": {"nearest atoms' distances from it, Å (and those of their sites in the perfect crystal)": ["1 Mo at 2.38 (2.30)", "4 Si at 2.66 (2.48)", "4 Mo at 2.89 (2.78)", "1 Si at 2.89 (2.90)"], "largest move of a host atom, Å": 0.19, "distance from the site's middle, Å": 0.32, "swelling of the crystal at a fixed number of sites, Å³, from the stress": 11.0, "Bader charge, e": -0.24, "host atoms' median Bader charges, e": {"Mo": 0.15, "Si": -0.08}}, "search": {"starts": 2, "of which ended in this form": 2}, "doubts": ["Some of these results are doubtful; see the notes after them."], "notes_on_the_results": {"doubts": ["Defects add very much in this crystal, as they do in semimetals. The value is only the slope at vanishing concentration, with the pure, cold crystal's Fermi level. A whole at.% would shift and blur the bands, and may add far less, as it may at room temperature.", "The small cell's value is 16% higher, so the large one's may not have converged.", "In LAK the program warns that the defect's disturbance fills the supercell."]}}], "where it sits": {"about": "Each place's energy over the lowest one's, in eV, with any host atom that it replaces returned to the crystal. Vibrations are left out, and this doesn't say how much dissolves. The energies depend on the host's chemical potentials, and are given at the two outer bounds, where one of its own point defects costs nothing. A compound that forms a second phase first can stop an eV or more short of either. A functional is left out if those defects lack it, or if in it they would form by themselves. A place that is lowest at both bounds is lowest at any composition, and otherwise these don't settle it.", "at the bound that is rich in Mo": {"bound to a vacancy on the Mo site": {"r²SCAN": 6.55, "PBEsol": 6.38, "RPBE": 6.03}, "on the Si site": {"r²SCAN": 0.0, "PBEsol": 0.0, "RPBE": 0.0}}, "at the bound that is rich in Si": {"bound to a vacancy on the Mo site": {"r²SCAN": 0.0, "PBEsol": 0.0, "RPBE": 0.0}, "on the Si site": {"r²SCAN": 2.31, "PBEsol": 2.25, "RPBE": 2.0}}, "halfway between those": {"bound to a vacancy on the Mo site": {"r²SCAN": 2.12, "PBEsol": 2.06, "RPBE": 2.02}, "on the Si site": {"r²SCAN": 0.0, "PBEsol": 0.0, "RPBE": 0.0}}}, "series": ["The resistivity of Ar in place of an atom in conductors for wiring (those whose own defects typically add over 60 µΩ·cm per at.%)", "The resistivity of foreign atoms on the Mo site of MoSi2", "The resistivity of foreign atoms on the Si site of MoSi2"], "structures, in r²SCAN": {"crystal": {"primitive vectors, Å": [[0.0, -3.2017, 0.0], [-3.2017, 0.0, 0.0], [1.6009, -1.6009, -3.9094]], "atoms, Å": ["Mo 0 0 0", "Si -1.6009 -1.6009 -1.288", "Si 0 -3.2017 -2.6215"], "supercell, in primitive vectors": [[0, 5, 0], [-5, 0, 0], [-4, 4, 3]]}, "Ar bound to a vacancy on the Mo site": {"place in the crystal, Å": [0.0, 0.0, 0.0], "nearest atoms, from there": ["Ar 0 0 0.811", "Si -1.586 1.586 -1.247", "Si 1.586 1.586 -1.247", "Si -1.586 -1.586 -1.247", "Si 1.586 -1.586 -1.247", "Si 0 0 -2.585", "Si 1.796 1.796 1.287", "Si -1.796 1.796 1.287", "Si 1.796 -1.796 1.287", "Si -1.796 -1.796 1.287", "Si 0 0 3.067", "Mo 0 -3.243 -0.003", "Mo 0 3.243 -0.003", "Mo -3.243 0 -0.003", "Mo 3.243 0 -0.003", "Si 0 3.195 2.593", "Si -3.195 0 2.593", "Si 3.195 0 2.593", "Si 0 -3.195 2.593", "Si 0 3.209 -2.611", "Si -3.209 0 -2.611", "Si 3.209 0 -2.611", "Si 0 -3.209 -2.611", "Mo 1.6 1.6 -3.892", "Mo -1.6 1.6 -3.892", "Mo 1.6 -1.6 -3.892", "Mo -1.6 -1.6 -3.892"]}, "Ar on the Si site": {"place in the crystal, Å": [-1.601, -1.601, -1.288], "nearest atoms, from there": ["Ar 0 0 -0.319", "Si 0 0 2.573", "Mo 0 0 -2.702", "Mo 1.673 -1.673 1.343", "Mo -1.673 -1.673 1.343", "Mo 1.673 1.673 1.343", "Mo -1.673 1.673 1.343", "Si 1.733 1.733 -1.366", "Si -1.733 1.733 -1.366", "Si 1.733 -1.733 -1.366", "Si -1.733 -1.733 -1.366", "Si 0 -3.161 0.015", "Si 0 3.161 0.015", "Si -3.161 0 0.015", "Si 3.161 0 0.015", "Si 0 3.196 2.585", "Si 3.196 0 2.585", "Si -3.196 0 2.585", "Si 0 -3.196 2.585", "Mo 0 3.203 -2.623", "Mo -3.203 0 -2.623", "Mo 3.203 0 -2.623", "Mo 0 -3.203 -2.623"]}}, "run_times": ["r²SCAN relaxation of the perfect crystal in our DFT code (3 atoms): 12 s on 8 vCPUs (AMD EPYC).", "r²SCAN relaxations from several starts, without symmetry, in our DFT code, 2 runs (81 atoms): 1,154 to 1,173 s each on 16 vCPUs (Intel Xeon, Intel Xeon Platinum 8375C).", "r²SCAN search for lower electronic states in our DFT code, 2 runs (81 atoms): 299 to 796 s each on 16 vCPUs (AMD EPYC 9755, AMD EPYC 9R45).", "PBEsol stresses of the perfect crystal, for its volume, in our DFT code (3 atoms): 15 s on 8 vCPUs (AMD EPYC).", "PBEsol search for lower electronic states in our DFT code, 2 runs (81 atoms): 215 to 322 s each on 16 vCPUs (Intel Xeon 6975P-C, Intel Xeon Platinum 8488C).", "RPBE stresses of the perfect crystal, for its volume, in our DFT code (3 atoms): 17 s on 8 vCPUs (AMD EPYC).", "RPBE search for lower electronic states in our DFT code, 2 runs (81 atoms): 194 to 205 s each on 16 vCPUs (Intel Xeon 6975P-C).", "r²SCAN relaxation in our DFT code, 2 runs (225 atoms): 358 to 532 s each on 16 vCPUs (Intel Xeon 6975P-C).", "r²SCAN residual resistivity in our DFT code, 6 runs (81 to 225 atoms): 63 to 478 s each on 16 vCPUs (AMD EPYC, AMD EPYC 9R45, Intel Xeon 6975P-C).", "PBEsol residual resistivity in our DFT code, 2 runs (225 atoms): 246 to 689 s each on 16 vCPUs (AMD EPYC, Intel Xeon).", "RPBE residual resistivity in our DFT code, 2 runs (225 atoms): 178 to 367 s each on 16 vCPUs (AMD EPYC, Intel Xeon 6975P-C).", "LAK stresses of the perfect crystal, for its volume, in our DFT code (3 atoms): 19 s on 8 vCPUs (AMD EPYC).", "LAK residual resistivity in our DFT code, 2 runs (225 atoms): 503 to 504 s each on 16 vCPUs (Intel Xeon, Intel Xeon 6975P-C).", "r²SCAN single point on the perfect supercell in our DFT code, 2 runs (81 to 225 atoms): 13 to 27 s each on 16 vCPUs (AMD EPYC).", "PBEsol single point on the perfect supercell in our DFT code (225 atoms): 24 s on 16 vCPUs (AMD EPYC).", "RPBE single point on the perfect supercell in our DFT code (225 atoms): 25 s on 16 vCPUs (AMD EPYC).", "r²SCAN stresses of the perfect crystal, for its volume, in our DFT code (3 atoms): 15 s on 8 vCPUs (AMD EPYC)."]}